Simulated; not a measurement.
{"formula": "Sr4Fe3IrO12", "space_group": "P4/m", "property": "band gap", "method": {"name": "HSE06, without phonons or spin–orbit coupling", "program": "dft", "known_error": "In our tests on 44 magnetic insulators of 3d metals, HSE06 missed the measured gap, mostly an edge of absorption, by 0.7 eV on average, and was usually too wide."}, "notes": ["Whether the gap is direct is left open, since the calculated cell is nearly 2 copies of a smaller one, whose bands it folds together.", "HSE06 with spin–orbit coupling isn't set up here for magnets.", "Spin–orbit coupling, which is left out, may change this gap.", "An atomic sphere holds only a third to three quarters of a 4d or 5d ion's spin.", "The remaining notes are on the crystal's structure and ground state.", "The magnetic orders were compared without spin–orbit coupling, which is strong on Ir, and can change which is lowest.", "r²SCAN+U can choose the wrong magnetic order, or give one to a crystal that really has none."], "caution": "Some of these results are doubtful; see the notes after them.", "values": {"band_gap_eV": 1.16, "gap_type": null, "least_direct_gap_eV": null, "band_gap_with_spin_orbit_eV": null, "sizes_of_the_largest_moments_within_atomic_spheres_μB": {"Fe": 4.0, "Ir": 1.2, "O": 0.25}}, "structure": {"cell": {"a": 5.465, "c": 8.012}, "sites": [["Sr", "4i", 0, 0.5, 0.2353], ["Fe", "1a", 0, 0, 0], ["Fe", "1b", 0, 0, 0.5], ["Fe", "1c", 0.5, 0.5, 0], ["Ir", "1d", 0.5, 0.5, 0.5], ["O", "2g", 0, 0, 0.2491], ["O", "2h", 0.5, 0.5, 0.2609], ["O", "4j", 0.2504, 0.2654, 0], ["O", "4k", 0.2029, 0.69, 0.5]], "relaxed_in": "r²SCAN+U (U = 2.5 eV on Fe)", "starting_structure": "a guess, made by putting other elements into another crystal's structure, and relaxing or resizing it with learned potentials"}, "ground_state": {"method": "r²SCAN+U", "program": "dft", "energy_above_hull_meV_per_atom": 0, "band_gap_eV": 0.42, "band_gap_with_spin_orbit_eV": 0.41, "magnetic_order": "ferrimagnetic"}, "notes_on_the_results": {"notes": ["HSE06 can hold up moments and open a false gap in a compound of a 4d or 5d metal that is really a metal, as many ruthenates and molybdates are."]}, "run_times": {"this_property": ["HSE06 single point with band energies (20 atoms, 32 k-points, bands at 4 k-points, spin-polarised): 38 s on 16 vCPUs (AMD EPYC)."]}}